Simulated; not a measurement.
{"formula": "CsCeTe2", "space_group": "R-3m", "property": "effective masses", "method": {"name": "r²SCAN+rVV10 without spin–orbit coupling or phonons, as the bare bands' conductivity masses, averaged over each edge's carriers at 300 K", "program": "The DFT code and BoltzTraP2 26.3.1"}, "notes": ["A carrier's mass is the harmonic mean over directions.", "The distance to the next band is the least at one k-point, among the states within 0.1 eV of the edge.", "The masses are averaged over magnetic domains.", "Spin–orbit coupling on its heavy atoms can change the masses markedly.", "The moments are held in their order, which a real crystal may have lost at 300 K. Another order, even of nearly the same energy, can halve or double a heavy mass.", "Values are capped at 50 mₑ. A heavier mass is only rough, and the interpolation's noise can make it far too light.", "The remaining notes are on the crystal's structure and ground state.", "Two compounds that might be among its lowest competing phases, Cs₃Ce₁₁Te₁₈ (structure by analogy, space group C2/m, with 32 atoms in its primitive cell) and CsCe₃Te₅ (structure by analogy, space group Pnma, with 36 atoms in its primitive cell), went uncalculated, so the energy above the hull may be too low.", "r²SCAN leaves the 4f electron of trivalent Ce at the Fermi level, which can make an insulator a metal. A partly filled 4f shell has several states in r²SCAN, and a calculation can end in one that is up to 0.1 eV per atom above the lowest.", "r²SCAN+rVV10 can choose the wrong magnetic order, or give one to a crystal that really has none."], "caution": "Some of these results are doubtful; see the notes after them.", "values": {"electron_mass_mₑ": 19, "electron_masses_by_direction_mₑ": {"in the ab plane": 13, "along c": "over 50"}, "electron_density_of_states_mass_mₑ": 21, "effective_density_of_conduction_states_at_300_K_per_cm3": 2.4e+21, "distance_to_the_next_conduction_band_of_its_spin_eV": 0.0, "hole_mass_mₑ": "over 50", "hole_masses_by_direction_mₑ": {"in the ab plane": "over 50", "along c": "over 50"}, "hole_density_of_states_mass_mₑ": 26, "effective_density_of_valence_states_at_300_K_per_cm3": 3.4e+21, "distance_to_the_next_valence_band_of_its_spin_eV": 0.81}, "structure": {"cell": {"a": 4.689, "c": 26.539}, "sites": [["Cs", "3a", 0, 0, 0], ["Ce", "3b", 0, 0, 0.5], ["Te", "6c", 0, 0, 0.2323]], "relaxed_in": "r²SCAN+rVV10", "starting_structure": "a calculated one from the Alexandria database"}, "ground_state": {"method": "r²SCAN+rVV10", "program": "dft", "energy_above_hull_meV_per_atom": 0, "magnetic_order": "antiferromagnetic"}, "notes_on_the_results": {"notes": ["Electrons: 13.0 mₑ in the ab plane and 400 along c, with a harmonic mean of 19.2. Their density-of-states mass, with all bands and valleys, is 20.7 mₑ. At the edge's own wavevector, the next band of its spin lies 0.02 eV higher. Among the states within 0.1 eV of the edge, that vertical distance falls to zero.", "Holes: 140 mₑ in the ab plane and 10000 along c, with a harmonic mean of 210. Their density-of-states mass, with all bands and valleys, is 26.4 mₑ. At the edge's own wavevector, the next band of its spin lies 1.41 eV lower. Among the states within 0.1 eV of the edge, that vertical distance falls to about 0.81 eV.", "HSE06 puts a band edge in another valley, so the masses may differ from these.", "The gap of these bands, 1.01 eV, is well under HSE06's, 2.23, so their edges may be other states than the real ones, or have other shapes.", "The conduction band may be cerium's 4f, which r²SCAN misplaces.", "The magnetic cell is twice as large as the crystal's primitive cell. That folds the bands, so the next band can be the same one, brought from another wavevector.", "The remaining notes are on the crystal's structure and ground state.", "Beside the open 4f shell of trivalent Ce, the gap in r²SCAN+rVV10 usually opens at the 4f levels, and one of this size was typically a third of HSE06's in our tests."], "on_the_method": {"known_error": "We have no test on magnets or on bands as narrow as its electrons' and holes', whose masses depend strongly on the functional, and whose real carriers often hop as small polarons."}}, "run_times": {"this_property": ["r²SCAN+rVV10 single point with band energies, 7 runs (8 atoms, 135 k-points, spin-polarised): from 57 s (bands at 1 k-point) to 3.0 min (bands at 263 k-points) on 16 vCPUs (Intel Xeon), summing to 13 min.", "BoltzTraP2, band interpolation and Boltzmann transport (8 atoms, 12 bands, 636 irreducible k-points): 22 s on 4 vCPUs (AMD EPYC).", "Together these used 3.4 vCPU-hours."]}}